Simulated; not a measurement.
{"formula": "Ca2MnN3", "space_group": "Cmce", "property": "effective masses", "method": {"name": "r²SCAN without spin–orbit coupling or phonons, as the bare bands' conductivity masses, averaged over each edge's carriers at 300 K", "program": "The DFT code and BoltzTraP2 26.3.1", "known_error": "We have no test on magnets, whose masses depend strongly on the functional."}, "notes": ["A carrier's mass is the harmonic mean over directions.", "The distance to the next band is the least at one k-point, among the states within 0.1 eV of the edge.", "The moments are held in their order, which a real crystal may have lost at 300 K. Another order, even of nearly the same energy, can halve or double a heavy mass.", "The remaining notes are on the crystal's structure and ground state.", "r²SCAN can choose the wrong magnetic order, or give one to a crystal that really has none."], "caution": "Some of these results are doubtful; see the notes after them.", "structure": {"cell": {"a": 5.404, "b": 10.38, "c": 11.543}, "sites": [["Ca", "8f", 0, 0.049, 0.1455], ["Ca", "8f", 0, 0.1388, 0.5764], ["Mn", "8f", 0, 0.2482, 0.3384], ["N", "8e", 0.25, 0.2964, 0.25], ["N", "8f", 0, 0.0833, 0.3643], ["N", "8f", 0, 0.1567, 0.9619]], "relaxed_in": "r²SCAN", "starting_structure": "a calculated one from the Materials Project"}, "values": {"electron_mass_mₑ": 1.6, "electron_masses_by_direction_mₑ": {"along b": 1.3, "along c": 1.4, "along a": 3.0}, "electron_density_of_states_mass_mₑ": 2.1, "effective_density_of_conduction_states_at_300_K_per_cm3": 7.4e+19, "distance_to_the_next_conduction_band_of_its_spin_eV": 0.05, "hole_mass_mₑ": 2.1, "hole_masses_by_direction_mₑ": {"along a": 1.1, "along c": 3.6, "along b": 5.4}, "hole_density_of_states_mass_mₑ": 2.2, "effective_density_of_valence_states_at_300_K_per_cm3": 8.2e+19, "distance_to_the_next_valence_band_of_its_spin_eV": 0.0}, "ground_state": {"method": "r²SCAN", "program": "dft", "energy_above_hull_meV_per_atom": 0, "magnetic_order": "antiferromagnetic"}, "notes_on_the_results": {"notes": ["The gap of these bands, 0.54 eV, is well under HSE06's, 1.76, but HSE06 can overstate the gaps of such compounds, so either may be the nearer.", "The real crystal may be a metal, without these band edges.", "The magnetic cell is twice as large as the crystal's primitive cell. That folds the bands, so the next band can be the same one, brought from another wavevector.", "The remaining notes are on the crystal's structure and ground state.", "Without a U, the gap in r²SCAN of a compound with moments on an open d shell can be several times too narrow."]}, "run_times": {"this_property": ["r²SCAN single point with band energies, 8 runs (48 atoms, 72 k-points, spin-polarised): from 18 s (bands at 1 k-point) to 3.3 min (bands at 235 k-points) on 16 vCPUs (AMD EPYC), summing to 18 min.", "BoltzTraP2, band interpolation and Boltzmann transport (48 atoms, 26 bands, 372 irreducible k-points): 5 s on 4 vCPUs (AMD EPYC).", "Together these used 4.7 vCPU-hours."]}}